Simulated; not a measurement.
{"formula": "Zn5Te4Se", "space_group": "P3m1", "property": "surface energy and band edges", "of": {"face": "(1 0 -1 0)", "terminations": ["Zn5Te5, with Zn5Te3Se2 at 1.22 Å beneath it as cut", "Zn5Te3Se2, with Zn5Te5 at 1.22 Å beneath it as cut"]}, "method": {"name": "r²SCAN+rVV10 on a slab, with HSE06 for the band edges that are marked so", "program": "dft", "known_error": "In our tests on ten faces, ionisation energies were on average 0.4 eV off in HSE06 and 0.8 in r²SCAN, and up to 1.1 and 1.7 too low (MgO), and seven faces' affinities 0.3 and 0.4 eV off on average, and up to 0.9 and 1.2; the surface energy is untested."}, "notes": ["The cut breaks 5.4 Zn–Te (2.61 to 2.62 Å) and 1.4 Zn–Se (2.54 Å) bonds per nm², for the two new faces together.", "The slab's two sides differ, so its energy and stress are their means, and any pair of numbers is in the order of the terminations.", "The slab is bare and stoichiometric. A learned potential (PET-OMat) chose its cut and starting positions, from which r²SCAN+rVV10 relaxed it, with its middle held. A reconstruction may have been missed.", "The remaining notes are on the crystal's structure and ground state.", "Without spin–orbit coupling, a narrow gap in r²SCAN+rVV10 of a compound of Sb, Te, Hg or Tl can be too wide as well as too narrow.", "With spin–orbit coupling a gap in r²SCAN+rVV10 is usually too narrow, so it needn't be nearer the real one than the gap without."], "caution": "The crystal's structure or ground state is in some doubt; see the notes after the results.", "values": {"mean_surface_energy_J_per_m2": 0.38, "ionisation_energy_eV": [5.33, 5.27], "electron_affinity_eV": [4.3, 4.24], "ionisation_energy_hse06_eV": [5.58, 5.52], "electron_affinity_hse06_eV": [4.07, 4.01], "mean_tensile_surface_stress_averaged_over_directions_N_per_m": 0.2, "outer_atoms_move_out_from_slab_middle_A": [{"Zn": {"least": -0.84, "greatest": -0.53}, "Te": 0.27}, {"Zn": {"least": -0.72, "greatest": -0.52}, "Te": 0.32, "Se": -0.26}]}, "structure": {"cell": {"a": 4.231, "c": 34.802}, "sites": [["Zn", "1a", 0, 0, 0], ["Zn", "1a", 0, 0, 0.193], ["Zn", "1a", 0, 0, 0.3863], ["Zn", "1a", 0, 0, 0.5911], ["Zn", "1a", 0, 0, 0.7955], ["Zn", "1b", "1/3", "2/3", 0.1024], ["Zn", "1b", "1/3", "2/3", 0.2957], ["Zn", "1b", "1/3", "2/3", 0.4888], ["Zn", "1b", "1/3", "2/3", 0.6933], ["Zn", "1b", "1/3", "2/3", 0.8978], ["Te", "1a", 0, 0, 0.0756], ["Te", "1a", 0, 0, 0.2689], ["Te", "1a", 0, 0, 0.4622], ["Te", "1a", 0, 0, 0.6666], ["Te", "1a", 0, 0, 0.8711], ["Te", "1b", "1/3", "2/3", 0.5644], ["Te", "1b", "1/3", "2/3", 0.7689], ["Te", "1b", "1/3", "2/3", 0.9733], ["Se", "1b", "1/3", "2/3", 0.1728], ["Se", "1b", "1/3", "2/3", 0.3661]], "relaxed_in": "r²SCAN+rVV10", "starting_structure": "a calculated one from the Alexandria database", "slab": {"atoms": 100, "thickness_A": 18.3, "surface_cell": {"a": 4.23, "b": 34.8, "gamma": 90.0}}}, "ground_state": {"method": "r²SCAN+rVV10", "program": "dft", "energy_above_hull_meV_per_atom": 23, "magnetic_order": "none"}, "notes_on_the_results": {"notes": ["The values leave out spin–orbit coupling, which takes the crystal's gap from 1.03 to 0.75 eV, and can move both band edges.", "The remaining notes are on the crystal's structure and ground state.", "The ground state's band edges weren't searched for again with spin–orbit coupling, so its gap with that may be too wide."]}, "run_times": {"this_property": ["The learned potential PET-OMat, first guess at the structure, which DFT may not use (20 atoms): 7 s on 4 vCPUs (Intel Xeon).", "The learned potential PET-OMat, screening and relaxations of candidate slabs, 4 runs (at most 128 atoms): from 45 s (1 face) to 6.3 min (15 faces) on 16 vCPUs (AMD EPYC), summing to 13 min.", "r²SCAN+rVV10 relaxation in a fixed cell, 6 runs (cell with vacuum): from 66 s (60 atoms, 4 k-points, 4 steps) to 4.2 min (60 atoms, 18 k-points, 4 steps) on 16 vCPUs (AMD EPYC), summing to 15 min.", "r²SCAN+rVV10 single point, 14 runs: from 46 s (60 atoms, 3 k-points, cell with vacuum) to 9.4 min (100 atoms, 26 k-points, cell with vacuum) on 16 vCPUs (AMD EPYC), summing to 41 min.", "r²SCAN+rVV10 single point, 4 runs (20 atoms): from 30 s (36 k-points) to 52 s (35 k-points) on 4 vCPUs (AMD EPYC), summing to 2.8 min.", "r²SCAN+rVV10 single point with band energies, 2 runs (cell with vacuum): 6.5 min (100 atoms, 5 k-points, bands at 15 k-points) and 15 min (160 atoms, 3 k-points, bands at 11 k-points) on 16 vCPUs (AMD EPYC).", "r²SCAN+rVV10 single point with band energies, 2 runs (20 atoms, bands at 1 k-point): 14 s (25 k-points) and 21 s (49 k-points) on 4 vCPUs (AMD EPYC).", "HSE06 single point, 3 runs: from 83 s (20 atoms, 49 k-points) to 6.7 min (100 atoms, 2 k-points, cell with vacuum) on 16 vCPUs (AMD EPYC), summing to 11 min.", "Together these used 27 vCPU-hours.", "These runs were for 4 cuts of its faces together."]}}